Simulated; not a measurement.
{"formula": "Pd5Pt6Cu", "space_group": "Immm", "property": "orbital make-up of the electronic states", "method": {"name": "r²SCAN, with Löwdin's projections of the states", "program": "our DFT code", "known_error": "In our tests on 61 crystals, our DFT code and VASP agreed within 0.05 eV on a centre and 1 point on a share nine times in ten, but another choice of orbitals often changes a share by 10 to 60% of itself, and typically moves a centre by 0.1 eV, or by 0.3 for an early metal's d and 0.7 for a metal's p."}, "notes": ["Our DFT code projects the states on free atoms' orbitals, made orthogonal by Löwdin's method, and our own script averages over energy, so counts and shares are approximate.", "A shell's centre is the mean energy of the middle 80% of its filled states, over all its element's atoms, and its marks are the means around their 10% and 90% points. Its count includes its share of the bonds, so a formally empty shell has one too.", "Energies are from the Fermi level, and states are counted down to −12 eV. A shell may have gaps between its marks, so its centre is a mean and needn't be a level. Weight in a distant band can pull a mark far out, and the centre too.", "Densities of states are of both spins, and are converged to about 5%, except beside narrow peaks and in dips. Those at the Fermi level are averaged over about 0.1 eV, so beside a steep edge they take in its tail.", "The rest of the states lies in shells that aren't named, such as most elements' outer s, or in no orbital, as between the atoms. Most metals' empty p shells aren't projected on, so their neighbours' counts and shares take in part of that weight.", "These states are calculated without spin–orbit coupling, which would split Pt 5d."], "values": {"filled_shells": {"Pd 4d": {"electrons_per_atom": 9.2, "centre_eV": -2.82, "lower_mark_eV": -5.3, "upper_mark_eV": -0.5}, "Pt 5d": {"electrons_per_atom": 9.0, "centre_eV": -3.16, "lower_mark_eV": -5.5, "upper_mark_eV": -0.6}, "Cu 3d": {"electrons_per_atom": 9.7, "centre_eV": -2.09, "lower_mark_eV": -3.9, "upper_mark_eV": -0.7}}, "states_at_the_fermi_level_per_eV_per_atom": 1.61, "mean_states_per_eV_per_atom_in_ranges_from_the_fermi_level": {"−1.5 to 0 eV": 1.55, "−0.3 to 0 eV": 1.67, "0 to 0.3 eV": 1.18, "0 to 1.5 eV": 0.5}, "shares_at_the_fermi_level_percent": {"Pt 5d": 54, "Pd 4d": 39, "Cu 3d": 2, "the rest": 5}, "states_at_the_fermi_level_per_eV_per_atom_of_its_element": {"Pd 4d": 1.51, "Pt 5d": 1.74, "Cu 3d": 0.42}}, "structure": {"cell": {"a": 3.889, "b": 7.85, "c": 11.647}, "sites": [["Pd", "2a", 0, 0, 0], ["Pd", "4i", 0, 0, 0.3379], ["Pd", "4j", 0.5, 0, 0.166], ["Pt", "4h", 0, 0.2459, 0.5], ["Pt", "8l", 0, 0.2522, 0.1653], ["Cu", "2d", 0.5, 0, 0.5]], "relaxed_in": "r²SCAN", "starting_structure": "a calculated one from the Alexandria database"}, "ground_state": {"method": "r²SCAN", "program": "our DFT code", "energy_above_hull_meV_per_atom": 13, "magnetic_order": "none"}, "notes_on_the_results": {"notes": ["Within 1.5 eV of the Fermi level the density of states, per eV and atom and averaged over about 0.1 eV, is highest (1.76) at −0.50 eV. Within 1.5 eV of the Fermi level it is lowest (0.26) at +1.25 eV."]}, "run_times": {"this_property": ["Our DFT code, r²SCAN single point with density of states (12 atoms, 10×10×10 k-mesh, 19×19×19 k-mesh for the density of states): 4.5 min on 16 vCPUs (Intel Xeon)."]}}